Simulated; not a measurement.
{"formula": "La2RuPd", "space_group": "Amm2", "property": "Mössbauer parameters", "of": {"nucleus": "99Ru"}, "method": {"name": "r²SCAN", "program": "dft", "known_error": "In our tests its isomer shifts missed 11 measured ones by 0.06 mm/s on average, of a range of 1.9."}, "notes": ["The parameters are for atoms at rest. Velocities are for the γ ray of 89.4 keV. The coupling is eQVzz, for the excited level's tabulated quadrupole moment Q of +231 mb (Stone, IAEA, INDC(NDS)-0833, 2021).", "The isomer shift is against Ru metal, from the density at the nucleus by a straight line that is fitted to the measured shifts of 11 sites. Four of those are complex ions, which we calculated in salts of our own choice. We haven't compared this nucleus's calculated couplings with measured ones.", "Where the asymmetry is near 1, the signs and Vzz's axis say little."], "values": {"sites": {"Ru": {"isomer_shift_mm_per_s": -0.29, "quadrupole_coupling_mm_per_s": 0.49, "Vzz_1e21_V_per_m2": 6.33, "asymmetry": 0.87, "Vzz_axis": "along c (towards a neighbouring La)"}}}, "structure": {"cell": {"a": 4.566, "b": 4.149, "c": 10.312}, "sites": [["La", "2a", 0, 0, 0], ["La", "2b", 0.5, 0, 0.2947], ["Ru", "2a", 0, 0, 0.7718], ["Pd", "2b", 0.5, 0, 0.586]], "relaxed_in": "r²SCAN", "starting_structure": "a calculated one from the Open Quantum Materials Database"}, "ground_state": {"method": "r²SCAN", "program": "dft", "energy_above_hull_meV_per_atom": 28, "magnetic_order": "none"}, "notes_on_the_results": {"notes": ["By Löwdin's projections, Ru's d orbitals hold 7.56 electrons, and dxy + dx²−y² − (dxz + dyz)/2 − dz² is +0.22, with z along the axis of Vzz. These counts move charge from anions to cations, so they compare only between sites with like neighbours, and to about 0.03 electron. A positive imbalance makes Vzz more positive, but uneven p orbitals, which aren't counted, often outweigh it."]}, "run_times": {"this_property": ["r²SCAN single point with electric field gradients, 2 runs (4 atoms): 24 s (3,840 k-points) and 46 s (10,240 k-points) on 16 vCPUs (AMD EPYC).", "r²SCAN single point (4 atoms, 2,352 k-points): 64 s on 4 vCPUs (AMD EPYC).", "Together these used 23 vCPU-minutes."]}}